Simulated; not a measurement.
{"material": "amorphous W₆₅Mo₃₅", "family": "amorphous metals", "design": {"base": "W", "second": "Mo", "second_percent": 35, "third": null, "third_percent": 0, "fourth": null, "fourth_percent": 0}, "nominal_atomic_percent": {"Mo": 35.0, "W": 65.0}, "method": "One cell of this glass, which learned potentials quenched from the melt and DFT then relaxed. One cell's values scatter about the glass's. So fast a quench leaves more disorder than a real glass has, and the composition may really crystallise or unmix. VASP then calculated the cells in r²SCAN at one k-point, without spin. A cell counts as relaxed if no force is over 0.15 eV/Å. For the moduli, our DFT code relaxed the atoms of this cell further, to a tolerance of 0.01 eV/Å, in r²SCAN at one k-point, at VASP's volume and with spin treated as in VASP. Atoms moved by up to 0.34 Å, so the moduli are of a slightly different structure from the other values'. Our DFT code then relaxed the atoms again under each of six strains, at ±1%. A cell gives no moduli if an atom then moves by over 0.15 Å. One k-point is coarse for a metal, so a finer mesh could move the moduli either way. The moduli are Voigt's averages, an upper bound. Neighbours are counted within the mean of their solid-angle shells, and their means are over the atoms. The mean bond length averages each kind of bond's median. The formation energy is from the elements' crystals and molecules, whose runs had their own cutoff and k-meshes, with no correction.", "check_against_measurements": {"summary": "Against measurements on amorphous metals, this method's mean error, and its root-mean-square error in a change, were: density 3% high and 9% (31 cases); Young's modulus 9% low and 17% (58 cases, and 2 with no value). Over amorphous materials of all sorts, they were 1% high and 2% for 50 bond lengths, and 1% high and 13% for 53 coordination numbers. No formation energy or thermal conductivity was compared. Magnetisations were compared almost only for alloys rich in Fe, Co and Ni. The spins start parallel, so a dilute alloy can keep a moment here and really be no ferromagnet, as Co₄₅Y₅₅ did, with 0.12 T. Moduli for which DFT relaxed the atoms under strain, as here, weren't compared with measurements. In those that were, a learned potential proposed how the atoms shift, which relaxes them less fully, and so gives stiffer values. So this record's method is probably further below measured moduli, on average, than that comparison shows.", "properties": {"density": {"bar": "missed, with an error in a change of 9%, against a bar of 5.5% and 80% for predicting no change", "least_change_taken_as_resolved": "10%"}, "Young's modulus": {"bar": "unchecked", "least_change_taken_as_resolved": "22%"}}}, "atoms_in_the_cell": {"Mo": 35, "W": 65}, "density_g_per_cm3": 15.537, "youngs_modulus_gpa": 170.588, "mean_coordination": 12.94, "mean_bond_length_angstrom": 2.895, "formation_energy_ev_per_atom": 0.416, "bulk_modulus_gpa": 266.434, "shear_modulus_gpa": 61.218, "failures": [], "structure_from_the_learned_potential": {"cubic_cell_side_angstrom": 11.777, "positions_angstrom": {"Mo": [[0.891, 2.848, 6.424], [7.924, 2.512, 5.168], [2.515, 0.284, 6.971], [0.188, 5.33, 5.722], [5.885, 9.179, 5.936], [2.744, 8.928, 1.359], [2.323, 2.611, 11.2], [9.832, 0.986, 9.78], [9.053, 5.337, 1.509], [1.52, 11.124, 0.7], [4.891, 11.387, 7.857], [3.085, 4.771, 6.683], [2.465, 5.1, 4.151], [7.447, 7.44, 8.127], [4.121, 6.74, 2.178], [8.248, 9.605, 5.049], [7.711, 4.653, 6.523], [6.719, 8.478, 10.44], [1.001, 8.629, 10.886], [8.581, 8.168, 0.646], [3.309, 9.303, 6.099], [9.683, 8.193, 9.788], [4.995, 1.879, 6.57], [9.58, 8.873, 7.027], [1.083, 0.511, 4.883], [1.42, 5.678, 10.681], [10.832, 10.274, 8.895], [0.036, 7.599, 8.262], [4.173, 11.278, 1.581], [6.783, 0.128, 1.297], [6.332, 10.659, 3.454], [3.041, 2.527, 4.733], [0.035, 1.639, 0.494], [5.2, 2.664, 9.96], [1.925, 7.211, 6.401]], "W": [[5.807, 5.839, 9.792], [0.518, 3.043, 3.499], [0.943, 0.042, 10.054], [8.316, 10.614, 10.951], [6.756, 0.062, 5.841], [4.654, 6.674, 4.668], [3.475, 4.79, 9.289], [11.515, 5.71, 2.967], [5.322, 4.156, 5.171], [10.954, 7.04, 0.244], [3.612, 9.795, 10.669], [4.765, 2.025, 0.682], [4.265, 9.116, 3.542], [5.785, 9.232, 0.969], [7.394, 2.618, 2.084], [9.425, 3.267, 11.575], [0.542, 9.811, 6.332], [2.513, 1.252, 2.462], [2.781, 2.421, 8.278], [6.332, 6.538, 0.82], [3.445, 0.524, 10.089], [1.776, 7.731, 3.899], [2.258, 3.901, 1.76], [4.116, 4.725, 0.07], [11.668, 4.254, 0.587], [7.385, 1.669, 11.031], [8.827, 10.15, 2.171], [2.861, 7.306, 8.82], [10.896, 7.592, 5.171], [10.601, 5.219, 9.848], [4.848, 4.164, 2.613], [1.647, 6.559, 1.322], [2.025, 9.889, 8.466], [8.337, 6.087, 10.659], [9.36, 7.502, 3.079], [8.512, 0.502, 3.702], [5.634, 3.968, 7.882], [9.632, 4.822, 4.656], [5.016, 8.901, 8.562], [9.325, 0.783, 0.938], [7.377, 1.409, 8.213], [1.857, 10.416, 3.4], [5.857, 11.373, 10.506], [7.772, 6.982, 5.493], [0.053, 2.785, 9.633], [10.666, 10.211, 4.369], [5.514, 1.552, 3.544], [11.347, 0.237, 2.634], [8.091, 3.815, 9.213], [3.902, 7.305, 11.23], [11.649, 8.845, 2.11], [11.773, 0.622, 7.644], [7.648, 10.32, 8.277], [7.264, 5.027, 3.414], [9.89, 2.972, 2.649], [0.847, 4.964, 8.199], [10.52, 1.731, 5.072], [10.067, 3.165, 7.452], [9.332, 0.084, 6.7], [5.118, 6.542, 7.153], [9.768, 6.01, 7.463], [6.744, 4.148, 0.073], [10.821, 10.416, 11.771], [4.063, 11.565, 4.807], [6.743, 7.969, 3.163]]}}, "structure_relaxed_by_dft": {"cubic_cell_side_angstrom": 11.783, "positions_angstrom": {"Mo": [[0.89, 2.807, 6.455], [7.91, 2.573, 5.208], [2.497, 0.259, 7.081], [0.171, 5.281, 5.689], [5.924, 9.149, 5.962], [2.689, 8.925, 1.391], [2.31, 2.612, 11.149], [9.839, 1.064, 9.745], [9.114, 5.368, 1.498], [1.516, 11.193, 0.657], [4.906, 11.319, 7.876], [3.104, 4.739, 6.69], [2.498, 4.999, 4.146], [7.521, 7.397, 8.152], [4.163, 6.657, 2.208], [8.305, 9.686, 5.039], [7.665, 4.742, 6.455], [6.721, 8.552, 10.522], [0.969, 8.644, 10.916], [8.496, 8.304, 0.68], [3.356, 9.202, 6.143], [9.673, 8.223, 9.79], [5.032, 1.787, 6.642], [9.658, 8.943, 7.022], [1.15, 0.553, 4.884], [1.379, 5.77, 10.618], [10.877, 10.292, 8.869], [0.057, 7.67, 8.241], [4.135, 11.271, 1.544], [6.79, 0.082, 1.298], [6.308, 10.6, 3.406], [3.118, 2.455, 4.824], [0.095, 1.74, 0.62], [5.187, 2.668, 9.998], [1.931, 7.112, 6.402]], "W": [[5.813, 5.864, 9.767], [0.566, 3.016, 3.458], [0.885, 0.156, 10.006], [8.427, 10.77, 10.768], [6.735, 0.018, 5.838], [4.74, 6.576, 4.682], [3.501, 4.777, 9.287], [11.522, 5.74, 2.959], [5.312, 4.025, 5.17], [10.93, 7.103, 0.262], [3.633, 9.744, 10.704], [4.732, 1.998, 0.686], [4.208, 9.066, 3.613], [5.534, 9.12, 1.018], [7.399, 2.656, 2.132], [9.474, 3.259, 11.562], [0.753, 9.784, 6.286], [2.553, 1.261, 2.473], [2.83, 2.444, 8.294], [6.35, 6.526, 0.824], [3.419, 0.468, 10.137], [1.844, 7.621, 3.893], [2.289, 3.924, 1.713], [4.161, 4.711, 0.041], [11.676, 4.321, 0.53], [7.358, 1.673, 11.11], [9.007, 10.272, 2.225], [2.884, 7.292, 8.833], [10.99, 7.656, 5.132], [10.563, 5.3, 9.798], [4.849, 4.073, 2.614], [1.63, 6.559, 1.308], [2.046, 9.846, 8.555], [8.325, 6.142, 10.754], [9.4, 7.62, 3.046], [8.487, 0.563, 3.755], [5.69, 3.921, 7.874], [9.583, 4.961, 4.607], [5.068, 8.823, 8.605], [9.336, 0.847, 0.965], [7.39, 1.245, 8.398], [1.839, 10.413, 3.41], [5.846, 11.351, 10.508], [7.869, 7.124, 5.498], [0.033, 2.83, 9.602], [10.722, 10.411, 4.499], [5.524, 1.425, 3.567], [11.378, 0.26, 2.617], [8.058, 3.809, 9.248], [3.84, 7.267, 11.247], [11.683, 8.876, 2.161], [11.694, 0.63, 7.58], [7.582, 10.223, 8.222], [7.214, 5.214, 3.284], [9.884, 3.005, 2.716], [0.828, 4.964, 8.179], [10.524, 1.764, 5.075], [9.968, 3.216, 7.425], [9.27, 0.14, 6.719], [5.165, 6.496, 7.168], [9.813, 6.083, 7.4], [6.793, 4.127, 0.095], [10.834, 10.476, 11.771], [4.031, 11.486, 4.83], [6.738, 7.997, 3.201]]}}, "run_times": ["tight r²SCAN relaxation in our DFT code, 6 runs (100 atoms): 30 to 112 s each on 16 vCPUs (AMD EPYC, Intel Xeon).", "r²SCAN relaxations in our DFT code at a strain of each sign, 24 runs (100 atoms): 60 to 240 s each on 16 vCPUs (AMD EPYC, Intel Xeon)."]}